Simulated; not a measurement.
{"formula": "CsYBeSe3", "space_group": "Cmcm", "property": "band gap", "method": {"name": "HSE06, without phonons or spin–orbit coupling, but for the values that name the coupling", "program": "dft", "known_error": "In our tests on 150 semiconductors to which it gave 1 to 4 eV, HSE06 missed the measured gap by 0.3 eV on average, and was up to about 1 eV too narrow in ionic ones."}, "notes": ["In our tests on 16 gaps under 4 eV, HSE06 with the coupling was 0.2 eV narrower than measured on average, and it can be 1 eV narrower in an ionic crystal.", "Coordinates of k are in the reciprocal axes of the conventional cell."], "structure": {"cell": {"a": 4.027, "b": 15.787, "c": 10.791}, "sites": [["Cs", "4c", 0, 0.2633, 0.25], ["Y", "4a", 0, 0, 0], ["Be", "4c", 0, 0.5421, 0.25], ["Se", "4c", 0, 0.9526, 0.25], ["Se", "8f", 0, 0.3839, 0.5743]], "relaxed_in": "r²SCAN+rVV10", "starting_structure": "a calculated one, made by putting other elements into a structure from the Materials Project or the Crystallography Open Database and relaxing it with the learned potential PET-OMat"}, "values": {"band_gap_eV": 2.93, "gap_type": "indirect", "valence_top_at": "Γ", "conduction_bottom_at": "zone-boundary point k = (0, 1, 0)", "least_direct_gap_eV": 3.02, "least_direct_gap_at": "zone-boundary point k = (0, 1, 0)", "band_gap_with_spin_orbit_eV": 2.86}, "ground_state": {"method": "r²SCAN+rVV10", "program": "dft", "energy_above_hull_meV_per_atom": 18, "band_gap_eV": 2.47, "magnetic_order": "none"}, "notes_on_the_results": {"notes": ["The gap with spin–orbit coupling is HSE06's, less the 0.07 eV that the coupling takes from the gap in r²SCAN on this structure."]}, "run_times": {"this_property": ["HSE06 single point with band energies (12 atoms, 48 k-points, bands at 1 k-point): 18 s on 16 vCPUs (AMD EPYC).", "r²SCAN single point, 2 runs (12 atoms): 16 s (48 k-points) and 35 s (120 k-points) on 4 vCPUs (Intel Xeon).", "r²SCAN single point with band energies (12 atoms, 48 k-points, bands at 52 k-points): 7 s on 16 vCPUs (AMD EPYC).", "r²SCAN single point with band energies (12 atoms, 48 k-points, bands at 8 k-points): 15 s on 4 vCPUs (Intel Xeon).", "r²SCAN+SOC single point with band energies (12 atoms, 48 k-points, with a search for the band edges over many further k-points): 12 s on 16 vCPUs (AMD EPYC).", "Together these used 14 vCPU-minutes.", "Of these, the runs added for a study of the band edges with spin–orbit coupling (methods run: r²SCAN, r²SCAN+SOC) used 9.5 vCPU-minutes.", "A calculation may also rest on runs that weren't added for it."]}}